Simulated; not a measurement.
{"formula": "Li2Al2CrSbO8", "space_group": "Cm", "property": "relaxed structure and formation energy", "method": {"name": "r²SCAN+U (U = 1 eV on Cr)", "program": "dft", "known_error": "On oxides and halides with a U in our tests, it missed measured formation enthalpies by 0.03 eV per atom and volumes by 1% on average. Its competing phases and elements may have used any of our builds. Put on one zero, their energies agreed within 0.13 meV per atom in nine of ten, but about one magnetic run in fifty ended in another state."}, "notes": ["A learned potential took the relaxation's first steps, and DFT finished it. No distortion of lower symmetry was looked for, except any that an order of spins or orbitals brings, so the crystal may be unstable against one.", "The values with spin–orbit coupling rest on a further run, with no atom moved and the spins started along c. All the others leave it out.", "The hull is built from a list of measured and predicted phases of these elements, in the same method. Most of those were relaxed by a learned potential and then loosely by DFT, which in a few left the potential's cell as it was.", "The energies of the metals with a U, and of O₂, F₂ and Cl₂, each have a shift that is fitted to measured formation enthalpies.", "A label such as Li1 counts that element's sites, in the structure's order.", "Our list of phases has no other structure of this formula, so none was compared.", "The relaxed crystal is itself among the listed phases, one from the Materials Project.", "Its gap is called direct or indirect in the zone of the magnetic cell, which is twice as large as the crystal's primitive cell and folds its bands.", "In our tests on oxides, the gap in r²SCAN with a U missed measured ones by 0.5 eV on average, and was about as often too wide as too narrow.", "r²SCAN+U can choose the wrong magnetic order, or give one to a crystal that really has none."], "values": {"formation_energy_eV_per_atom": -2.614, "energy_above_hull_meV_per_atom": 0, "band_gap_eV": 3.05, "gap_is_direct": false, "least_direct_gap_eV": 3.24, "density_g_per_cm3": 4.57, "volume_Å3_per_atom": 9.58, "magnetic_order": "antiferromagnetic", "kind_of_order_is_decided_in_this_method": true, "net_moment_μB_per_formula_unit": 0.0, "formation_energy_with_spin_orbit_eV_per_atom": -2.611, "band_gap_with_spin_orbit_eV": 3.05, "dimensions_of_bonding": 3, "is_polar": true, "nearest_neighbours_Å": {"Li–O": 1.75, "Al–O": 1.81, "Cr–O": 1.94, "Sb–O": 1.98}, "neighbours": {"Li1 and Li2": "4 O at 1.75 to 1.94 Å [LiO₄, with angles of 93 to 125°]", "Li3 and Li4": "4 O at 1.91 to 1.95 Å [LiO₄ tetrahedron]", "Al1, Al2 and Al3": "6 O at 1.81 to 1.97 Å [AlO₆ octahedron, angles 80 to 99°]", "Cr": "6 O (2 at 1.94, 2 at 2.00 and 2 at 2.02 Å) [CrO₆ octahedron, angles 80 to 99°]", "Sb1 and Sb2": "6 O at 1.98 to 2.03 Å [SbO₆ octahedron, angles 78 to 95°]", "O1 and O7": "1 Li at 1.78 to 1.95 Å and 3 Al at 1.86 to 1.88 Å", "O2 and O4": "1 Li at 1.75 to 1.94 Å, 1 Al at 1.81 to 1.83 Å and 2 Cr at 1.94 Å", "O3, O6, O10 and O12": "1 Li at 1.92 to 1.94 Å, 2 Al at 1.95 to 1.97 Å and 1 Sb at 1.98 to 2.02 Å", "O5 and O8": "1 Li at 1.91 to 1.92 Å, 2 Cr at 2.00 to 2.02 Å and 1 Sb at 1.98 to 2.03 Å", "O9 and O11": "1 Li at 1.92 to 1.94 Å, 1 Al at 1.96 to 1.97 Å, 1 Sb at 1.98 to 2.03 Å and 1 Cr at 2.00 to 2.02 Å"}, "shortest_distances_of_other_pairs_Å": {"Li–Al": 2.71, "Li–Cr": 2.75, "Cr–Cr": 2.79, "Al–Al": 2.81, "Al–Cr": 2.81, "Al–Sb": 3.02, "Cr–Sb": 3.08, "Li–Sb": 3.3, "Li–Li": 3.36}, "lowest_mixture_of_other_formulas": [{"formula": "Li4Al3Cr3Sb2O16", "space_group": "Cm", "share_of_atoms": 0.667, "formation_energy_eV_per_atom": -2.525, "structure_is_from": "the Materials Project"}, {"formula": "LiAl5O8", "space_group": "P4_332", "share_of_atoms": 0.167, "formation_energy_eV_per_atom": -3.319, "structure_is_from": "the Materials Project"}, {"formula": "LiSbO3", "space_group": "Pnna", "share_of_atoms": 0.119, "formation_energy_eV_per_atom": -1.942, "structure_is_from": "the Materials Project"}, {"formula": "LiAlO2", "space_group": "R-3m", "share_of_atoms": 0.048, "formation_energy_eV_per_atom": -3.042, "structure_is_from": "the Materials Project"}], "energy_above_that_mixture_meV_per_atom": -2}, "structure": {"cell": {"a": 9.923, "b": 5.726, "c": 9.446, "beta": 90.2}, "sites": [["Li", "2a", 0, 0, 0], ["Li", "2a", 0.0045, 0, 0.4954], ["Li", "2a", 0.3341, 0, 0.4135], ["Li", "2a", 0.6694, 0, 0.9189], ["Al", "2a", 0.1719, 0, 0.7236], ["Al", "2a", 0.8311, 0, 0.2243], ["Al", "4b", 0.0857, 0.2547, 0.2242], ["Cr", "4b", 0.4179, 0.2439, 0.7237], ["Sb", "2a", 0.3331, 0, 0.9994], ["Sb", "2a", 0.6694, 0, 0.494], ["O", "2a", 0.0013, 0, 0.3074], ["O", "2a", 0.0116, 0, 0.8152], ["O", "2a", 0.1643, 0, 0.1109], ["O", "2a", 0.3264, 0, 0.6184], ["O", "2a", 0.486, 0, 0.8568], ["O", "2a", 0.5185, 0, 0.3493], ["O", "2a", 0.667, 0, 0.125], ["O", "2a", 0.8404, 0, 0.6019], ["O", "4b", 0.0883, 0.2445, 0.6067], ["O", "4b", 0.2426, 0.2758, 0.3477], ["O", "4b", 0.2589, 0.2236, 0.8518], ["O", "4b", 0.4183, 0.2542, 0.1113]], "relaxed_in": "r²SCAN+U (U = 1 eV on Cr)", "before_relaxation": {"source": "a calculated one from the Materials Project", "space_group": "Cm", "cell": {"a": 10.062, "b": 5.843, "c": 9.555, "beta": 90.25}, "sites": [["Li", "2a", 0, 0, 0], ["Li", "2a", 0.0019, 0, 0.4944], ["Li", "2a", 0.3317, 0, 0.4088], ["Li", "2a", 0.6679, 0, 0.9125], ["Al", "2a", 0.1704, 0, 0.7235], ["Al", "2a", 0.8296, 0, 0.2235], ["Al", "4b", 0.085, 0.2556, 0.2233], ["Cr", "4b", 0.4152, 0.2452, 0.723], ["Sb", "2a", 0.3321, 0, 0.9995], ["Sb", "2a", 0.6667, 0, 0.4935], ["O", "2a", 0.0004, 0, 0.305], ["O", "2a", 0.01, 0, 0.8138], ["O", "2a", 0.1641, 0, 0.1124], ["O", "2a", 0.3242, 0, 0.6182], ["O", "2a", 0.4834, 0, 0.855], ["O", "2a", 0.517, 0, 0.3478], ["O", "2a", 0.6661, 0, 0.1237], ["O", "2a", 0.8376, 0, 0.6017], ["O", "4b", 0.0865, 0.2441, 0.6061], ["O", "4b", 0.2411, 0.2776, 0.347], ["O", "4b", 0.256, 0.2217, 0.8521], ["O", "4b", 0.4177, 0.254, 0.1112]]}}, "notes_on_the_results": {"notes": ["Through its 4 O, each Li shares edges with 0 to 3 Al and 0 to 2 Cr, and corners with 1 to 7 Al, 0 to 4 Cr and 3 Sb. Through its 6 O, Al1 shares edges with 1 Li, 4 Cr and 1 Sb, and corners with 4 Li and 2 Sb. Through their 6 O, Al2 and Al3 each share edges with 1 Li, 4 Al and 1 Sb, and corners with 4 Li and 2 Sb. Through its 6 O, Cr shares edges with 1 Li, 2 Al, 2 Cr and 1 Sb, and corners with 4 Li and 2 Sb. Through its 6 O, Sb1 shares edges with 1 Al and 2 Cr, and corners with 6 Li and 6 Al. Through its 6 O, Sb2 shares edges with 3 Al, and corners with 6 Li, 2 Al and 4 Cr.", "The formation energy is relative to bcc Li, fcc Al, Cr's fitted energy, rhombohedral Sb and O₂'s fitted energy.", "Occupations of the d shells' natural orbitals, out of 1 for each spin, with U = 1 eV on Cr: Cr, majority 0.99, 0.98 × 2, 0.32, 0.29 and minority 0.26, 0.23, 0.10, 0.09, 0.08."]}, "run_times": {"relaxation_and_ground_state": ["The learned potential PET-OMat, first guess at the structure, which DFT may not use (28 atoms): 12 s on 4 vCPUs (Intel Xeon).", "r²SCAN+U single point, 15 runs: from 11 s (28 atoms, 24 k-points, light settings) to 4.3 min (28 atoms, 144 k-points, spin-polarised) on 4 vCPUs, summing to 11 min.", "r²SCAN+U single point (56 atoms, 96 k-points, spin-polarised): 7 s on one H100 GPU.", "r²SCAN+U single point (56 atoms, 96 k-points, spin-polarised): 57 s on 16 vCPUs (AMD EPYC).", "r²SCAN+U relaxation, 2 runs (spin-polarised): 13 s (28 atoms, 36 k-points, 6 steps) and 43 s (56 atoms, 16 k-points, 5 steps) on 16 vCPUs (AMD EPYC).", "r²SCAN+U relaxation (56 atoms, 16 k-points, spin-polarised, 5 steps): 60 s on 4 vCPUs (Intel Xeon 6975P-C).", "r²SCAN+U single point with band energies, 2 runs (56 atoms, spin-polarised): 29 s (16 k-points, bands at 12 k-points) and 1.8 min (96 k-points, bands at 63 k-points) on 16 vCPUs (AMD EPYC).", "r²SCAN+U single point with band energies (56 atoms, 96 k-points, bands at 27 k-points, spin-polarised): 6 s on one H100 GPU.", "r²SCAN+U+SOC single point with band energies (56 atoms, 16 k-points, bands at 12 k-points): 67 s on 16 vCPUs (AMD EPYC).", "Together these used 2.2 vCPU-hours and 13 s of an H100."]}}